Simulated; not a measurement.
{"material": "amorphous SiO₂/largely crystalline HfO₂ with an oxide layer of 75% Sr and 25% Ta", "family": "dipole layers between amorphous silica and largely crystalline hafnia", "design": {"dopant": "Sr", "codopant": "Ta", "share": 25}, "added_cations_1e14_per_cm2": {"Sr": 5.44, "Ta": 1.81}, "method": "Learned potentials made this structure. NEP89 quenched the two films, and PET-MAD relaxed them, and then, with every mass set to 25 u, melted the middle of the stack at 5000 K, held it at 3200 K for 4.5 ps, cooled it to 1400 K in 9 ps and then to 100 K, and relaxed it. r²SCAN at 500 eV (PAW, Γ point, dipole correction) then relaxed it for up to 12 steps, towards 0.12 eV/Å. Atoms tagged 0 stayed where the potentials put them, and those tagged 2 moved as one body. The undoped stacks' and crystalline oxides' values were calculated beforehand in the DFT code, with the same PAW files. A threshold shift is the vacuum step of a blank, which is the same stack with a layer of HfO₂, less this stack's.", "check_against_measurements": "This method missed its check: for six elements, differences between mean shifts were 0.32 V off, where 0.25 was allowed and predicting no change gives 0.44. That supports a large change's direction, and not its size. The other quantities are unchecked. Measured with Sr alone, in other stacks: the most negative of five caps of unknown dose (Kirsch et al., Applied Physics Letters, 2008), whose shifts were 0.25 to 0.6 V in size (Sivasubramani et al., VLSI Symposium 2007).", "limits": "There is no silicon channel, gate metal or fixed charge, and the layer was put at the interface by hand. The potentials have no explicit long-range electrostatics. PET-MAD's energies favour large dipoles more than r²SCAN's do, so it probably exaggerates differences between layers. The slab's free faces can set its gap. The melt's height is fixed by an assumed volume for each oxide, which the added thickness mostly repeats.", "note": "This is one small glass. Its step scatters from glass to glass by 0.6 to 1.2 V, depending on the layer, so only the mean of many is a prediction. A state's shares are as the DFT code divides it among the atoms, and another division would give other shares.", "zero_of_the_shifts": "The blank only adds HfO₂ to HfO₂, which should shift nothing, yet its vacuum step lies 0.26 ± 0.05 V from that of the stack with no layer, for an unknown cause. So the zero of these shifts is unsure by about that much, and those from the blank were mostly more negative than the measured ones.", "threshold_shift_of_all_cells_V": {"mean": -0.908, "standard_error": 0.078, "cells": 128, "mean_from_the_stack_with_no_layer": -0.643}, "r2SCAN": {"vacuum_step_hafnia_less_silica_eV": 0.129, "slab_gap_eV": 3.839, "highest_filled_state_shares": {"O": 0.95, "Si": 0.0, "Hf": 0.04, "Ta": 0.0, "Sr": 0.0}, "lowest_empty_state_shares": {"O": 0.54, "Si": 0.07, "Hf": 0.1, "Ta": 0.24, "Sr": 0.05}, "threshold_shift_V": -1.3, "largest_force_left_eV_per_angstrom": 0.766, "dopants": {"Sr": {"effective_coordination_number": 5.68, "oxygen_bond_angstrom": 2.556, "share_of_its_oxygens_on_Si": 0.33, "share_of_its_oxygens_on_Hf": 0.6}, "Ta": {"effective_coordination_number": 4.7, "oxygen_bond_angstrom": 1.902, "share_of_its_oxygens_on_Si": 0.0, "share_of_its_oxygens_on_Hf": 0.67}}, "Si_O_Si_bridges": 46, "oxygens_on_one_Si": 4, "O_O_bonds": 0}, "structure_from_the_learned_potentials": {"cell_angstrom": [10.5, 10.5, 29.0], "elements": "O O O O O Si Si O O O O O O O Si O O Si O O O Si Si Si Si O O Si O O O Si O Si O O O O O O O Si O O O Si O Si O O Si Si O O Si O Si O O Si Si O O O Si O Si O O Si O Si Hf Hf Hf Hf Hf O O O O Hf O O Hf O Hf Hf Hf O O O O Hf O Hf O O O O O O O O O O O O O O O Hf Hf O Hf O Hf O O O Hf O Hf O O O O Hf O Hf O Hf Hf Hf O O O O O O O O O Hf O O Ta O O O Ta Sr Sr O O Sr O O O Sr Sr O Sr", "tags": "1110111100111110000111101000101100000110110110000100000100101100011000012121212121222121221112221112222122112112122122121111221111112122122122111111111111111111111", "positions_angstrom": [[4.346, 9.671, 11.521], [2.61, 7.929, 10.56], [2.221, 4.716, 9.962], [6.349, 4.383, 5.672], [6.97, 8.991, 9.195], [3.68, 8.164, 11.802], [1.383, 4.166, 11.273], [4.899, 7.024, 11.651], [3.03, 7.819, 6.024], [0.044, 4.913, 8.403], [10.348, 0.469, 9.658], [4.863, 3.373, 12.192], [7.719, 10.295, 11.424], [6.716, 5.058, 11.555], [3.583, 0.524, 10.948], [4.617, 9.996, 6.193], [5.6, 1.878, 5.678], [1.66, 4.864, 8.459], [2.139, 3.711, 7.427], [0.268, 5.144, 11.79], [7.492, 7.62, 11.437], [6.319, 3.461, 11.486], [2.475, 8.978, 9.323], [7.954, 4.515, 5.936], [6.324, 6.532, 10.968], [3.749, 8.804, 8.373], [10.024, 2.492, 7.358], [2.183, 3.877, 5.806], [6.329, 3.083, 9.914], [4.959, 3.397, 7.752], [8.05, 0.578, 14.027], [10.159, 1.835, 10.48], [3.728, 3.622, 5.376], [8.817, 10.15, 6.072], [9.662, 0.844, 5.341], [1.021, 2.878, 5.21], [1.15, 9.013, 8.371], [3.684, 2.588, 14.455], [6.34, 6.538, 9.333], [2.187, 6.271, 7.864], [1.022, 2.646, 10.771], [3.532, 2.746, 12.883], [5.723, 0.973, 8.151], [9.412, 8.638, 9.98], [2.416, 10.439, 10.021], [6.803, 7.678, 8.223], [1.872, 5.429, 5.397], [10.202, 9.527, 8.855], [5.679, 7.827, 7.054], [3.083, 1.295, 12.291], [5.149, 3.364, 6.124], [10.038, 2.383, 5.73], [9.385, 9.998, 7.574], [8.171, 4.303, 7.552], [5.798, 0.552, 6.569], [4.268, 1.673, 10.041], [9.48, 3.697, 8.3], [8.848, 3.365, 5.19], [9.595, 1.485, 11.968], [4.233, 8.568, 6.859], [7.89, 8.96, 10.542], [9.196, 2.931, 9.707], [7.244, 10.468, 6.189], [8.555, 5.945, 5.42], [9.135, 7.288, 6.139], [2.439, 3.913, 12.528], [5.294, 2.311, 8.94], [8.223, 7.359, 7.498], [0.26, 7.228, 6.317], [1.817, 6.752, 6.352], [8.934, 8.699, 5.338], [8.14, 0.998, 12.507], [1.044, 1.366, 23.374], [5.246, 4.856, 19.618], [3.638, 3.116, 22.289], [10.443, 8.378, 19.678], [8.886, 6.616, 22.265], [0.955, 3.38, 15.811], [2.522, 4.865, 21.993], [6.436, 6.606, 19.884], [7.767, 4.867, 21.981], [0.263, 5.063, 16.217], [5.009, 3.12, 23.762], [7.451, 10.111, 23.799], [6.303, 1.365, 23.385], [9.45, 8.0, 17.961], [3.639, 6.618, 22.286], [8.097, 3.116, 18.342], [8.884, 10.116, 22.264], [2.195, 3.114, 23.81], [8.981, 5.32, 15.071], [3.911, 6.602, 20.183], [4.306, 8.372, 18.103], [6.303, 4.866, 23.382], [10.253, 3.116, 23.74], [1.048, 4.864, 23.376], [6.814, 8.375, 18.131], [6.413, 10.33, 19.814], [9.361, 4.866, 17.921], [5.048, 1.372, 21.803], [5.049, 8.366, 21.802], [7.452, 6.616, 23.796], [2.194, 6.617, 23.802], [3.865, 10.056, 20.098], [7.768, 8.366, 21.978], [10.295, 1.37, 21.784], [3.99, 3.183, 20.146], [9.103, 1.409, 18.082], [10.296, 8.37, 21.786], [0.992, 3.023, 19.588], [1.324, 0.999, 17.68], [6.305, 8.364, 23.38], [2.09, 8.324, 15.334], [7.451, 3.117, 23.798], [1.047, 8.367, 23.373], [4.083, 5.182, 18.043], [3.636, 10.119, 22.285], [5.007, 10.119, 23.757], [0.418, 9.238, 14.902], [2.193, 10.117, 23.806], [2.759, 10.111, 18.041], [9.135, 6.553, 20.127], [5.129, 1.324, 19.716], [9.325, 10.062, 20.156], [10.254, 6.617, 23.74], [5.008, 6.618, 23.762], [1.407, 5.222, 17.9], [5.505, 8.587, 19.794], [1.852, 8.145, 17.415], [2.754, 6.667, 18.521], [6.359, 2.936, 19.279], [0.125, 4.82, 19.674], [8.885, 3.117, 22.266], [0.088, 1.143, 19.453], [2.52, 1.369, 21.99], [10.296, 4.865, 21.788], [9.028, 3.367, 20.112], [2.523, 8.37, 21.992], [5.046, 4.871, 21.803], [1.275, 9.879, 19.523], [10.252, 10.122, 23.739], [7.767, 1.366, 21.987], [2.971, 10.019, 15.961], [7.93, 6.7, 18.499], [7.167, 2.346, 12.315], [6.848, 5.011, 17.855], [7.27, 4.917, 15.838], [1.207, 6.695, 19.87], [6.159, 9.747, 15.805], [5.954, 4.641, 14.654], [5.594, 8.19, 16.536], [5.964, 1.612, 15.032], [3.75, 5.58, 14.089], [6.987, 6.906, 16.105], [4.172, 1.118, 17.97], [1.424, 1.162, 15.046], [2.941, 7.954, 13.212], [7.54, 3.062, 16.304], [4.146, 7.382, 15.624], [2.673, 3.1, 17.812], [8.785, 9.847, 16.416], [1.294, 6.339, 15.043], [10.051, 6.76, 13.217]]}, "structure_after_r2SCAN": {"cell_angstrom": [10.5, 10.5, 29.0], "elements": "O O O O O Si Si O O O O O O O Si O O Si O O O Si Si Si Si O O Si O O O Si O Si O O O O O O O Si O O O Si O Si O O Si Si O O Si O Si O O Si Si O O O Si O Si O O Si O Si Hf Hf Hf Hf Hf O O O O Hf O O Hf O Hf Hf Hf O O O O Hf O Hf O O O O O O O O O O O O O O O Hf Hf O Hf O Hf O O O Hf O Hf O O O O Hf O Hf O Hf Hf Hf O O O O O O O O O Hf O O Ta O O O Ta Sr Sr O O Sr O O O Sr Sr O Sr", "tags": "1110111100111110000111101000101100000110110110000100000100101100011000012121212121222121221112221112222122112112122122121111221111112122122122111111111111111111111", "positions_angstrom": [[4.49, 9.749, 11.272], [2.666, 7.954, 10.54], [2.259, 4.726, 9.932], [6.349, 4.383, 5.672], [6.977, 8.982, 9.197], [3.866, 8.256, 11.645], [1.4, 4.167, 11.224], [5.004, 7.045, 11.504], [3.03, 7.819, 6.024], [0.044, 4.913, 8.403], [10.34, 0.467, 9.642], [4.842, 3.375, 11.985], [7.8, 10.274, 11.399], [6.786, 5.022, 11.481], [3.596, 0.581, 10.862], [4.617, 9.996, 6.193], [5.6, 1.878, 5.678], [1.66, 4.864, 8.459], [2.139, 3.711, 7.427], [0.232, 5.118, 11.643], [7.579, 7.578, 11.383], [6.362, 3.428, 11.448], [2.474, 9.0, 9.314], [7.954, 4.515, 5.936], [6.429, 6.491, 10.903], [3.749, 8.804, 8.373], [10.024, 2.492, 7.358], [2.183, 3.877, 5.806], [6.392, 3.022, 9.876], [4.959, 3.397, 7.752], [8.194, 0.569, 13.97], [10.191, 1.845, 10.452], [3.728, 3.622, 5.376], [8.817, 10.15, 6.072], [9.662, 0.844, 5.341], [1.021, 2.878, 5.21], [1.15, 9.013, 8.371], [3.775, 2.684, 14.367], [6.405, 6.49, 9.276], [2.187, 6.271, 7.864], [1.07, 2.64, 10.685], [3.571, 2.788, 12.807], [5.723, 0.973, 8.151], [9.443, 8.609, 9.966], [2.389, 10.456, 10.013], [6.803, 7.678, 8.223], [1.872, 5.429, 5.397], [10.202, 9.527, 8.855], [5.679, 7.827, 7.054], [3.143, 1.308, 12.242], [5.149, 3.364, 6.124], [10.038, 2.383, 5.73], [9.385, 9.998, 7.574], [8.171, 4.303, 7.552], [5.798, 0.552, 6.569], [4.176, 1.755, 9.93], [9.48, 3.697, 8.3], [8.848, 3.365, 5.19], [9.666, 1.509, 11.947], [4.233, 8.568, 6.859], [7.922, 8.945, 10.526], [9.205, 2.929, 9.699], [7.244, 10.468, 6.189], [8.555, 5.945, 5.42], [9.135, 7.288, 6.139], [2.46, 3.931, 12.458], [5.305, 2.322, 8.924], [8.223, 7.359, 7.498], [0.26, 7.228, 6.317], [1.817, 6.752, 6.352], [8.934, 8.699, 5.338], [8.217, 0.994, 12.465], [1.83, 1.442, 22.598], [5.907, 4.931, 18.864], [4.425, 3.192, 21.513], [11.278, 8.481, 18.874], [9.673, 6.692, 21.489], [1.098, 3.427, 15.204], [3.308, 4.941, 21.217], [7.193, 6.742, 19.197], [8.553, 4.943, 21.205], [0.606, 5.174, 15.575], [5.796, 3.196, 22.986], [8.238, 10.187, 23.023], [7.09, 1.441, 22.609], [9.997, 8.094, 17.283], [4.426, 6.694, 21.51], [8.8, 3.183, 17.62], [9.671, 10.192, 21.488], [2.982, 3.19, 23.034], [9.228, 5.439, 14.555], [4.657, 6.648, 19.369], [4.808, 8.502, 17.463], [7.09, 4.942, 22.606], [11.04, 3.192, 22.964], [1.834, 4.94, 22.6], [7.275, 8.14, 17.063], [7.131, 10.37, 18.606], [9.925, 4.987, 17.352], [5.835, 1.448, 21.027], [5.835, 8.442, 21.026], [8.239, 6.692, 23.02], [2.981, 6.693, 23.026], [4.663, 10.192, 19.366], [8.554, 8.442, 21.202], [11.082, 1.446, 21.008], [4.732, 3.246, 19.358], [9.768, 1.51, 17.324], [11.083, 8.446, 21.01], [1.796, 3.182, 18.86], [1.938, 1.158, 17.092], [7.092, 8.44, 22.604], [2.224, 8.41, 14.96], [8.238, 3.193, 23.022], [1.834, 8.443, 22.597], [4.735, 5.176, 17.283], [4.423, 10.195, 21.509], [5.794, 10.195, 22.981], [0.544, 9.261, 14.464], [2.98, 10.193, 23.03], [3.34, 10.257, 17.451], [9.928, 6.65, 19.404], [5.842, 1.427, 18.926], [10.03, 10.119, 19.341], [11.041, 6.693, 22.964], [5.794, 6.694, 22.986], [2.0, 5.352, 17.068], [6.198, 8.649, 18.977], [2.165, 8.382, 17.112], [3.435, 6.73, 17.706], [7.11, 3.034, 18.603], [0.897, 4.922, 18.953], [9.671, 3.193, 21.49], [0.741, 1.33, 18.806], [3.307, 1.445, 21.214], [11.082, 4.941, 21.012], [9.842, 3.281, 19.364], [3.309, 8.446, 21.216], [5.833, 4.947, 21.027], [2.013, 10.121, 19.034], [11.038, 10.198, 22.963], [8.554, 1.442, 21.211], [3.227, 10.074, 15.38], [8.668, 6.713, 17.843], [7.186, 2.282, 12.246], [7.391, 5.168, 17.097], [7.499, 4.852, 15.155], [1.981, 6.723, 19.17], [6.104, 9.588, 14.94], [6.158, 4.256, 14.105], [5.836, 8.05, 15.768], [5.986, 1.569, 14.877], [4.098, 5.656, 13.758], [6.768, 6.682, 14.868], [4.833, 1.249, 17.186], [1.415, 1.152, 14.656], [3.265, 8.128, 13.097], [7.944, 3.056, 15.72], [4.049, 7.209, 15.554], [3.257, 3.211, 16.906], [8.93, 10.016, 16.248], [1.497, 6.47, 14.367], [10.112, 7.024, 12.818]]}, "run_times": ["melt and quench of 2 cells with the learned potential PET-MAD, 64 runs (163 atoms): 2,571 to 5,003 s each on 4 vCPUs (AMD EPYC, Intel Xeon).", "r²SCAN relaxation, 128 runs (163 atoms): 130 to 856 s each on 16 vCPUs (AMD EPYC, Intel Xeon).", "HSE06 single point, 4 runs (163 atoms): 419 to 709 s each on 16 vCPUs (AMD EPYC, Intel Xeon)."]}